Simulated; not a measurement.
{"formula": "AgMgPO4", "space_group": "I-4", "property": "Bader charges", "method": {"name": "r²SCAN, with Bader's analysis of the density", "program": "our DFT code", "known_error": "In our tests on over 100 crystals, our DFT code's and VASP's mean charges of an element differed by 0.01 e in the median, and by about 0.3 e at most, in perchlorates, where our DFT code's match a calculation with all the electrons."}, "notes": ["A Bader charge is not an oxidation state: in a salt it's usually smaller, and in an alloy it also counts how the atoms share the space.", "Our own script averages the atoms' charges, and gives any maximum of the density on a bond between two like atoms of a non-metal or metalloid to those atoms.", "The remaining notes are on the crystal's structure and ground state.", "r²SCAN puts Cu's and Ag's filled d levels too high, so such a compound's gap is typically 0.8 to 1.5 eV too narrow, and can close."], "caution": "The crystal's structure or ground state is in some doubt; see the notes after the results.", "structure": {"cell": {"a": 5.133, "c": 7.637}, "sites": [["Ag", "2a", 0, 0, 0], ["Mg", "2b", 0, 0, 0.5], ["P", "2c", 0, 0.5, 0.25], ["O", "8g", 0.133, 0.2917, 0.3646]], "relaxed_in": "r²SCAN", "starting_structure": "a calculated one from the Alexandria database"}, "values": {"mean_charges_e": {"Ag": 0.7, "Mg": 1.77, "P": 3.88, "O": -1.59}, "mean_basin_volumes_Å3": {"Ag": 21.4, "Mg": 5.2, "P": 2.7, "O": 17.1}}, "ground_state": {"method": "r²SCAN", "program": "our DFT code", "energy_above_hull_meV_per_atom": 38, "magnetic_order": "none"}, "notes_on_the_results": {"notes": ["The basins leave out 3% of the cell, where the density is under 0.001 electrons per bohr³.", "The remaining notes are on the crystal's structure and ground state.", "The crystal lies 38 meV per atom above another structure of this formula, one built by analogy with a form of AgCoPO₄, in space group P-1."]}, "run_times": {"this_property": ["Our DFT code, r²SCAN single point with Bader charges (7 atoms, 400 k-points): 12 s on 4 vCPUs (AMD EPYC)."]}}